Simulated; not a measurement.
{"formula": "Hf2ZnIn", "space_group": "P4/mmm", "property": "electric field gradients and quadrupole couplings", "method": {"name": "r²SCAN", "program": "dft", "known_error": "In our tests on 74 crystals, 83 quadrupole couplings of various elements lay typically 10% from the measured ones, and within 25% four times in five, though small ones can be far off."}, "notes": ["The gradients are for atoms at rest. Vzz is the tensor's principal value of largest size. A coupling is the size of eQVzz/h, for the isotope's tabulated quadrupole moment Q (Stone, IAEA, INDC(NDS)-0833, 2021).", "Spin–orbit coupling is left out, which can move the gradients at and beside Hf and In. In our tests it moved some heavy elements' by next to nothing, and Bi's in Bi₂Se₃ by over half."], "caution": "Some of these results are doubtful; see the notes after them.", "structure": {"cell": {"a": 4.319, "c": 4.203}, "sites": [["Hf", "2e", 0, 0.5, 0.5], ["Zn", "1a", 0, 0, 0], ["In", "1c", 0.5, 0.5, 0]], "relaxed_in": "r²SCAN", "starting_structure": "a calculated one from the Alexandria database"}, "values": {"sites": {"Hf": {"Vzz_1e21_V_per_m2": 14.5, "asymmetry": 0.05, "isotope": "177Hf", "quadrupole_coupling_size_MHz": 1180, "highest_NQR_line_MHz": 253}, "Zn": {"Vzz_1e21_V_per_m2": -5.13, "asymmetry": 0.0, "isotope": "67Zn", "quadrupole_coupling_size_MHz": 15.1, "highest_NQR_line_MHz": 4.54}, "In": {"Vzz_1e21_V_per_m2": -11.0, "asymmetry": 0.0, "Vzz_axis": "along c", "isotope": "115In", "quadrupole_coupling_size_MHz": 206, "highest_NQR_line_MHz": 34.3}}}, "ground_state": {"method": "r²SCAN", "program": "dft", "energy_above_hull_meV_per_atom": 63, "magnetic_order": "none"}, "notes_on_the_results": {"notes": ["By Löwdin's projections, In's p orbital along the axis of Vzz holds 0.94 electrons, and the two across it 0.93 each on average. These counts move charge from anions to cations, so they compare only between sites with like neighbours, and to about 0.03 electron. In our tests an imbalance of under 0.2 electron followed the gradient poorly.", "At Hf and Zn, a coarser mesh of k-points may change the gradient by up to a quarter, or by 0.04 × 10²¹ V/m² where it is small."]}, "run_times": {"this_property": ["r²SCAN single point with electric field gradients (4 atoms, 12,996 k-points): 33 s on 16 vCPUs (Intel Xeon).", "r²SCAN single point with electric field gradients (4 atoms, 5,096 k-points): 51 s on 4 vCPUs (Intel Xeon).", "r²SCAN single point (4 atoms, 2,662 k-points): 27 s on 4 vCPUs (Intel Xeon).", "Together these used 14 vCPU-minutes."]}}